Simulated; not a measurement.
{"formula": "Sc3Cu3Bi4", "space_group": "I-43d", "property": "orbital make-up of the electronic states", "method": {"name": "r²SCAN, with Löwdin's projections of the states", "program": "our DFT code", "known_error": "In our tests on 61 crystals, our DFT code and VASP agreed within 0.05 eV on a centre and 1 point on a share nine times in ten, but another choice of orbitals often changes a share by 10 to 60% of itself, and typically moves a centre by 0.1 eV, or by 0.3 for an early metal's d and 0.7 for a metal's p."}, "notes": ["Our DFT code projects the states on free atoms' orbitals, made orthogonal by Löwdin's method, and our own script averages over energy, so counts and shares are approximate.", "A shell's centre is the mean energy of the middle 80% of its filled states, over all its element's atoms, and its marks are the means around their 10% and 90% points. Its count includes its share of the bonds, so a formally empty shell has one too.", "Energies are from the valence-band top, and states are counted down to −12 eV, or −17 for Sc 3d, Bi 6s and Bi 6p. A shell may have gaps between its marks, so its centre is a mean and needn't be a level. Weight in a distant band can pull a mark far out, and the centre too.", "The shares of the highest filled and the lowest empty state are means over any states that are degenerate with them. Those within 0.3 eV can differ, since a flatter band nearby can outweigh that state.", "The rest of the states lies in shells that aren't named, such as most elements' outer s, or in no orbital, as between the atoms. Most metals' empty p shells aren't projected on, so their neighbours' counts and shares take in part of that weight.", "The d shell of Sc is wide enough to take in part of the neighbours' states, so its weight in the filled states can be too high.", "These states are calculated without spin–orbit coupling, which would split Bi 6p, and could mix or swap the make-up of the band edges.", "The remaining notes are on the crystal's structure and ground state.", "The ground state's band edges weren't searched for again with spin–orbit coupling, so its gap with that may be too wide. The ground state's two gaps alone don't show whether spin–orbit coupling has inverted the bands.", "With spin–orbit coupling a gap in r²SCAN is usually too narrow, unless the bands are inverted, so it needn't be nearer the real one than the gap without."], "caution": "The crystal's structure or ground state is in some doubt; see the notes after the results.", "values": {"filled_shells": {"Sc 3d": {"electrons_per_atom": 1.8, "centre_eV": -1.9, "lower_mark_eV": -6.0, "upper_mark_eV": -0.4}, "Cu 3d": {"electrons_per_atom": 9.7, "centre_eV": -3.56, "lower_mark_eV": -4.3, "upper_mark_eV": -2.7}, "Bi 6s": {"electrons_per_atom": 1.8, "centre_eV": -11.2, "lower_mark_eV": -12.3, "upper_mark_eV": -6.3}, "Bi 6p": {"electrons_per_atom": 3.9, "centre_eV": -2.99, "lower_mark_eV": -5.5, "upper_mark_eV": -0.7}}, "shares_within_0.3_eV_of_the_valence_band_top_percent": {"Bi 6p": 50, "Sc 3d": 36, "Cu 3d": 5, "Bi 6s": 1, "the rest": 8}, "shares_within_0.3_eV_of_the_conduction_band_bottom_percent": {"Sc 3d": 69, "Bi 6p": 10, "Cu 3d": 5, "Bi 6s": 2, "the rest": 14}, "shares_of_the_highest_filled_state_percent": {"Bi 6p": 47, "Sc 3d": 42, "Cu 3d": 4, "Bi 6s": 1, "the rest": 7}, "shares_of_the_lowest_empty_state_percent": {"Sc 3d": 73, "Bi 6p": 9, "Cu 3d": 6, "the rest": 11}}, "structure": {"cell": {"a": 9.523}, "sites": [["Sc", "12a", 0.375, 0, 0.25], ["Cu", "12b", 0.875, 0, 0.25], ["Bi", "16c", 0.082, 0.082, 0.082]], "relaxed_in": "r²SCAN", "starting_structure": "a calculated one from the Alexandria database"}, "ground_state": {"method": "r²SCAN", "program": "our DFT code", "energy_above_hull_meV_per_atom": 132, "magnetic_order": "none"}, "notes_on_the_results": {"notes": ["The remaining notes are on the crystal's structure and ground state.", "In r²SCAN, a gap as narrow as this crystal's is often half the real one, or less."]}, "run_times": {"this_property": ["Our DFT code, r²SCAN single point with density of states (20 atoms, 5×5×5 k-mesh, 9×9×9 k-mesh for the density of states): 1.7 min on 16 vCPUs (Intel Xeon)."]}}